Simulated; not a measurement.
{"formula": "Cu2ZnSiS4", "space_group": "Pmn2_1", "property": "relaxed structure and ground state", "method": {"name": "SCAN", "program": "VASP 6.6.1", "in_general": "The crystal is relaxed with density functional theory in VASP, a plane-wave PAW code, using SCAN, a meta-GGA functional, with spin. DFT starts from a learned potential's guess (PET-MAD or PET-OMat) where that lies near the starting structure, and from the starting structure too where the guess goes far. A few collinear magnetic orders are tried wherever a moment survives, and the relaxation keeps the starting symmetry unless such an order lowers it. All this is at 0 K, for perfectly ordered crystals, without zero-point energy, spin–orbit coupling, a Hubbard U or long-range dispersion forces. VASP gives the energies, forces and stresses, and our own optimiser moves the atoms and the cell, with the stress corrected for the finite cutoff."}, "structure": {"cell": {"a": 7.298, "b": 6.389, "c": 6.099}, "sites": [["Cu", "4b", 0.2481, 0.1716, 0], ["Zn", "2a", 0, 0.3483, 0.4918], ["Si", "2a", 0, 0.6703, 0.9902], ["S", "2a", 0, 0.3546, 0.8747], ["S", "2a", 0, 0.6807, 0.3416], ["S", "4b", 0.2374, 0.8341, 0.8713]], "relaxed_in": "SCAN", "starting_structure": "a measured one from the Crystallography Open Database", "before_relaxation": {"space_group": "Pmn2_1", "cell": {"a": 7.437, "b": 6.4, "c": 6.139}, "sites": [["Cu", "4b", 0.2474, 0.1743, 0], ["Zn", "2a", 0, 0.3475, 0.496], ["Si", "2a", 0, 0.6743, 0.9921], ["S", "2a", 0, 0.3611, 0.874], ["S", "2a", 0, 0.6784, 0.3411], ["S", "4b", 0.2373, 0.8276, 0.8783]]}}, "values": {"volume_Å3_per_atom": 17.77, "density_g_per_cm3": 4.07, "formation_energy_eV_per_atom": -0.667, "band_gap_eV": 1.78, "least_direct_gap_eV": 1.78, "magnetic_order": "none"}, "measured": ["Measured at an unlisted temperature: a = 7.437 Å, b = 6.400 Å and c = 6.139 Å (Rosmus and Aitken, Acta Crystallographica E, 2011; COD 2229829). The relaxed volume is 2.7% smaller. In the measured cell, the relaxed fractional coordinates put every atom within 0.05 Å of its measured place."], "notes_on_the_results": {"notes": ["Relaxed Cu₂ZnSiS₄: space group Pmn2_1, 16 atoms in the primitive cell, 17.77 Å³ per atom, 4.07 g/cm³", "Neighbours: Cu has 4 S at 2.27 to 2.30 Å [CuS₄ tetrahedron, angles 106 to 113°]. Zn has 4 S (1 at 2.31, 1 at 2.34 and 2 at 2.36 Å) [ZnS₄ tetrahedron]. Si has 4 S (2 at 2.14 and 2 at 2.15 Å) [SiS₄ tetrahedron]. S1 has 1 Si at 2.14 Å, 2 Cu at 2.29 Å and 1 Zn at 2.34 Å. S2 has 1 Si at 2.14 Å, 2 Cu at 2.28 Å and 1 Zn at 2.31 Å. S3 has 1 Si at 2.15 Å, 2 Cu at 2.27 and 2.30 Å and 1 Zn at 2.36 Å. The shortest Cu–Zn distance is 3.58 Å, Cu–Cu 3.62 Å, Zn–Si 3.65 Å and Cu–Si 3.65 Å.", "Formation energy: −0.667 eV per atom, from fcc Cu (space group Fm-3m), hcp Zn (space group P6_3/mmc), Si (space group Fd-3m) and orthorhombic S₈ (space group Fddd).", "Magnetism: no moments survive from a start with parallel spins.", "Band gap (SCAN): 1.78 eV, direct, at Γ."]}, "run_times": {"this_calculation": ["VASP, SCAN single point (16 atoms, 3×3×3 k-mesh, spin-polarised, light settings): 4.5 min on 4 vCPUs (Intel Xeon).", "VASP, SCAN single point (16 atoms, 72 k-points): 2.3 min on 16 vCPUs (Intel Xeon).", "The learned potential PET-OMat, finite-difference Hessian to precondition DFT's relaxation (16 atoms): 9 s on 4 vCPUs (Intel Xeon).", "VASP, SCAN relaxation (16 atoms, 3×3×3 k-mesh, 5 steps): 6.3 min on 16 vCPUs (Intel Xeon).", "VASP, SCAN single point with band energies (16 atoms, 36 k-points, bands at 76 k-points): 6.3 min on 16 vCPUs (AMD EPYC).", "Together these used 4.3 vCPU-hours."]}}